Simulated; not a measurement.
{"material": "amorphous Ti₈₆La₁₄ oxide", "nominal_atomic_percent": {"La": 4.78, "O": 65.87, "Ti": 29.35}, "how_its_cells_were_made": "The learned potential PET-MAD-S 1.6 cooled 6 melts of about 99 atoms (starting temperature 2800 to 3200 K) at 62 to 71 K/ps, with its pressure corrected to DFT's, to 45% of their starting temperature, and then to 300 K in a few ps. VASP, in r²SCAN+rVV10 without spin, then relaxed each glass's atoms and volume at 0 K. Springs kept the hot anions from pairing. So fast a quench leaves more disorder than a real glass has, and the composition may really crystallise or unmix.", "cell": "Number 2 of 6. One cell's values scatter about the glass's.", "atoms_in_the_cell": {"La": 6, "O": 67, "Ti": 29}, "structure": {"method": "A learned potential's quench, last relaxed in r²SCAN+rVV10 by our DFT code.", "cubic_cell_side_angstrom": 10.678, "positions_angstrom": {"La": [[7.71, 6.97, 6.88], [0.9, 10.16, 7.89], [0.86, 3.77, 9.45], [0.35, 6.58, 2.48], [7.04, 0.85, 7.17], [7.4, 1.5, 3.12]], "O": [[3.38, 7.61, 3.96], [7.68, 9.29, 7.83], [0.21, 9.0, 5.92], [3.11, 2.64, 3.37], [4.97, 9.79, 3.69], [9.38, 0.17, 3.45], [5.06, 10.08, 7.38], [8.17, 10.25, 0.39], [3.75, 3.76, 6.06], [5.74, 7.25, 8.22], [9.77, 10.02, 9.3], [0.91, 3.93, 4.74], [0.81, 1.7, 3.73], [5.89, 5.63, 1.22], [5.69, 8.08, 5.7], [9.22, 4.12, 10.21], [9.17, 7.39, 8.84], [2.29, 5.04, 2.39], [7.58, 3.89, 2.71], [6.39, 2.77, 5.14], [6.34, 3.14, 10.1], [6.96, 5.48, 4.88], [0.04, 3.27, 7.07], [9.77, 0.6, 6.23], [2.69, 8.58, 6.73], [9.91, 8.12, 0.79], [1.61, 5.41, 7.58], [9.34, 5.34, 6.04], [2.17, 9.81, 4.16], [2.11, 8.23, 1.67], [0.0, 0.01, 1.22], [3.78, 6.53, 0.2], [8.57, 6.0, 1.95], [2.91, 0.58, 8.06], [1.4, 8.08, 9.44], [3.95, 8.7, 9.13], [4.48, 8.99, 1.12], [2.89, 3.22, 8.37], [5.38, 2.72, 2.76], [2.5, 10.19, 10.36], [9.02, 2.78, 4.79], [1.74, 1.37, 6.02], [4.66, 5.05, 3.6], [8.87, 2.11, 1.18], [6.09, 7.3, 3.35], [1.7, 2.54, 1.17], [3.95, 1.52, 10.42], [0.5, 1.43, 9.81], [5.06, 1.97, 8.01], [4.59, 4.95, 8.89], [5.64, 0.68, 1.55], [4.08, 6.33, 6.36], [8.26, 8.3, 5.05], [7.57, 3.68, 7.31], [8.42, 1.78, 9.06], [10.15, 8.56, 3.38], [4.13, 1.41, 5.24], [2.97, 0.42, 2.2], [7.23, 5.53, 9.32], [0.58, 5.79, 0.06], [3.99, 3.73, 0.68], [7.35, 10.58, 5.02], [10.46, 4.16, 2.3], [7.41, 9.41, 2.49], [1.04, 6.57, 5.0], [5.98, 10.46, 9.81], [6.81, 8.02, 10.54]], "Ti": [[3.44, 1.93, 6.94], [3.42, 4.98, 7.43], [4.54, 8.37, 7.31], [4.78, 6.65, 4.62], [8.23, 8.95, 9.46], [5.87, 6.49, 9.93], [7.0, 5.71, 2.73], [9.36, 0.94, 10.36], [4.18, 1.86, 1.64], [1.51, 0.74, 0.64], [9.39, 9.78, 4.95], [1.76, 8.26, 5.25], [9.37, 9.53, 2.06], [0.46, 5.08, 6.04], [10.62, 2.18, 5.62], [7.87, 4.0, 5.52], [4.6, 3.11, 9.51], [1.42, 3.41, 2.84], [7.75, 3.69, 9.16], [6.59, 9.01, 4.24], [2.85, 8.23, 10.68], [4.73, 3.19, 4.43], [6.22, 9.74, 0.85], [4.0, 5.28, 1.56], [3.52, 9.22, 2.78], [2.41, 0.99, 4.25], [8.92, 3.98, 1.43], [10.58, 7.27, 10.03], [4.23, 10.58, 9.23]]}}, "density": {"method": "The volume that VASP's r²SCAN+rVV10 gave after the learned potential's quench.", "known_error": "It was 4% from the measured density (root mean square) in 45 oxide glasses and dense films.", "g_per_cm3": 4.49}, "thermal_conductivity": {"method": "Calculated by the harmonic theory of Allen and Feldman, in r²SCAN+rVV10 without spin, by our plane-wave PAW DFT code. That relaxed the cell's atoms again at its volume, to 0.003 eV/Å, and found its force constants by perturbation theory, at 500 eV and Γ. They were interpolated to 4×4×4 wavevectors, with the long-ranged forces of the Born charges. A mode's diffusivity sums its couplings to the others by the heat flux, and we gave that sum's delta function a Gaussian's standard deviation of 1.1 meV, which is four spacings of the lower half of the modes. The modes have Bose–Einstein statistics, and the structure is frozen at every temperature. Anharmonicity, the long free paths of sound waves, any electrons' heat and a film's interfaces are left out.", "known_error": "It usually reads low, and it failed its check on films. For about 55 bulk oxide glasses at room temperature, it gave a median 0.8 of the measured value, and 0.65 to 1.1 for eight in ten. About a quarter of those were measured as diffusivities, which we multiplied by our own heat capacities. For 19 oxide and nitride films the median was 0.8 too, but that range was 0.5 to 1.6, and it predicted the changes between one laboratory's films no better than assuming none. In–Zn and In–Ga–Zn oxides read 0.45 to 0.75, and no oxide of Hf or Zr could be checked. Other temperatures are nearly unchecked, and the cold values can be much lower still, as Si₃N₄'s was at 100 K.", "at_300_k_w_per_m_k": 1.07, "along_x_y_and_z_at_300_k_w_per_m_k": [1.09, 1.09, 1.03], "by_temperature_w_per_m_k": {"100 K": 0.479, "150 K": 0.706, "200 K": 0.871, "250 K": 0.987, "300 K": 1.07, "400 K": 1.17, "500 K": 1.23, "600 K": 1.27}}, "dielectric_response": {"method": "Perturbation theory in r²SCAN+rVV10 by our DFT code, on a shifted 2×2×2 mesh, with the ions' part from the harmonic modes at Γ. One soft mode can dominate that part in a cell.", "known_error": "These weren't themselves checked against measurements. In 356 oxide cells both constants were a median 2% above those of a method in VASP, whose static constant erred by about 25% against measured oxides. That one was 1.6 to 1.8 times too high for five of nine films with much La or Zr, and only 0.4 to 0.6 of the four highest measured constants, those of Nb₂O₅, SrTa₂O₆, LaLuO₃ and a bismuth borate.", "electronic_dielectric_constant": 5.3, "static_dielectric_constant": 32.1, "mean_born_charges_e": {"La": 4.58, "O": -2.66, "Ti": 5.21}}, "run_times": ["r²SCAN+rVV10 relaxation, perturbation theory with a field and Allen–Feldman sums in our DFT code (102 atoms): 627 s on 16 vCPUs (AMD EPYC)."]}